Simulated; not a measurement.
{"series": "recombinative desorption, as the site's atoms change (reaction: H* + H* → H₂(g); crystal: Si; face: (111); cover of the other sites: H; site: two neighbouring top atoms)", "what_changes": "the site's atoms", "about": "These values are gathered from the members' own records, and the series may have further members that aren't given here. A pair of members is compared in the methods that have both. The methods disagree on it if two put it in opposite orders, each by more than any stated margin, and it's otherwise too close to tell if one is within that margin. Signs are counted likewise. A percentage is null where the mean size is within the margin. Agreement between methods doesn't show that they're right.", "quantities": [{"quantity": "the barrier from the lowest earlier minimum on the surface to the saddle, in eV", "methods_and_checks": ["Plane-wave PAW DFT on slabs in the DFT code, with no zero-point terms. A learned potential proposed the structures, r²SCAN+rVV10 converged them, and any other method is a single point on those. This sort of step missed our check against measurements. Against 6 measured barriers to the desorption of H₂ from Si, Ge and diamond, and of HCl and HBr from Ge, with zero-point terms added and the lowest of our mechanisms for each, r²SCAN+rVV10 was off by 0.33 eV on average (15% of their mean size), and too high in 4. On the same structures the error was 0.34 eV (15%) in HSE06-D3(BJ), 0.43 eV (19%) in rev-vdW-DF2, 0.49 eV (21%) in RPBE. Of 8 differences over 0.3 eV between those cases, r²SCAN+rVV10 had the right sign in 8, and was off by 0.63 eV (39%) on average. Most of the references rest on desorption peaks with an assumed prefactor, and are uncertain by about 15%. The largest misses, on diamond, are each for one mechanism. RPBE has no dispersion term, so can put a state that dispersion binds, as it does a large adsorbed molecule, far too high. The methods' agreement is therefore also counted without it."], "members": [{"member": "at two neighbouring top atoms (Ge–H and Ge–H)", "r²SCAN+rVV10": 1.86, "HSE06-D3(BJ)": 1.9, "rev-vdW-DF2": 1.57, "RPBE": 1.64}, {"member": "at two neighbouring top atoms (Si–H and Ge–H)", "r²SCAN+rVV10": 2.14, "HSE06-D3(BJ)": 2.16, "rev-vdW-DF2": 1.88, "RPBE": 1.95}, {"member": "at two neighbouring top atoms (Si–H and Si–H)", "r²SCAN+rVV10": 2.43, "HSE06-D3(BJ)": 2.41, "rev-vdW-DF2": 2.2, "RPBE": 2.26}], "agreement": {"margin": 0.03, "all methods but RPBE": {"on_each_member's_sign": {"agree": 3, "disagree": 0}, "on_each_pair's_order": {"agree": 3, "disagree": 0}}, "all methods": {"on_each_member's_sign": {"agree": 3, "disagree": 0}, "on_each_pair's_order": {"agree": 3, "disagree": 0}}, "HSE06-D3(BJ) against r²SCAN+rVV10": {"on_each_member's_sign": {"agree": 3, "disagree": 0}, "on_each_pair's_order": {"agree": 3, "disagree": 0}, "mean_difference": 0.0133, "mean_absolute_difference_as_percent_of_the_mean_size": 1.2, "mean_absolute_difference_in_changes_between_members_as_percent_of_their_mean_size": 10.5}, "rev-vdW-DF2 against r²SCAN+rVV10": {"on_each_member's_sign": {"agree": 3, "disagree": 0}, "on_each_pair's_order": {"agree": 3, "disagree": 0}, "mean_difference": -0.26, "mean_absolute_difference_as_percent_of_the_mean_size": 12.1, "mean_absolute_difference_in_changes_between_members_as_percent_of_their_mean_size": 10.5}, "RPBE against r²SCAN+rVV10": {"on_each_member's_sign": {"agree": 3, "disagree": 0}, "on_each_pair's_order": {"agree": 3, "disagree": 0}, "mean_difference": -0.193, "mean_absolute_difference_as_percent_of_the_mean_size": 9.0, "mean_absolute_difference_in_changes_between_members_as_percent_of_their_mean_size": 8.8}}}, {"quantity": "the largest rise on the whole way from the reactants to the products, any desorption included, in eV", "methods_and_checks": ["Plane-wave PAW DFT on slabs in the DFT code, with no zero-point terms. A learned potential proposed the structures, r²SCAN+rVV10 converged them, and any other method is a single point on those. This sort of step missed our check against measurements. Against 6 measured barriers to the desorption of H₂ from Si, Ge and diamond, and of HCl and HBr from Ge, with zero-point terms added and the lowest of our mechanisms for each, r²SCAN+rVV10 was off by 0.33 eV on average (15% of their mean size), and too high in 4. On the same structures the error was 0.34 eV (15%) in HSE06-D3(BJ), 0.43 eV (19%) in rev-vdW-DF2, 0.49 eV (21%) in RPBE. Of 8 differences over 0.3 eV between those cases, r²SCAN+rVV10 had the right sign in 8, and was off by 0.63 eV (39%) on average. Most of the references rest on desorption peaks with an assumed prefactor, and are uncertain by about 15%. The largest misses, on diamond, are each for one mechanism. RPBE has no dispersion term, so can put a state that dispersion binds, as it does a large adsorbed molecule, far too high. The methods' agreement is therefore also counted without it."], "members": [{"member": "at two neighbouring top atoms (Ge–H and Ge–H)", "r²SCAN+rVV10": 1.86, "HSE06-D3(BJ)": 1.9, "rev-vdW-DF2": 1.66, "RPBE": 1.64}, {"member": "at two neighbouring top atoms (Si–H and Ge–H)", "r²SCAN+rVV10": 2.14, "HSE06-D3(BJ)": 2.16, "rev-vdW-DF2": 1.97, "RPBE": 1.95}, {"member": "at two neighbouring top atoms (Si–H and Si–H)", "r²SCAN+rVV10": 2.43, "HSE06-D3(BJ)": 2.41, "rev-vdW-DF2": 2.28, "RPBE": 2.26}], "agreement": {"margin": 0.03, "all methods but RPBE": {"on_each_member's_sign": {"agree": 3, "disagree": 0}, "on_each_pair's_order": {"agree": 3, "disagree": 0}}, "all methods": {"on_each_member's_sign": {"agree": 3, "disagree": 0}, "on_each_pair's_order": {"agree": 3, "disagree": 0}}, "HSE06-D3(BJ) against r²SCAN+rVV10": {"on_each_member's_sign": {"agree": 3, "disagree": 0}, "on_each_pair's_order": {"agree": 3, "disagree": 0}, "mean_difference": 0.0133, "mean_absolute_difference_as_percent_of_the_mean_size": 1.2, "mean_absolute_difference_in_changes_between_members_as_percent_of_their_mean_size": 10.5}, "rev-vdW-DF2 against r²SCAN+rVV10": {"on_each_member's_sign": {"agree": 3, "disagree": 0}, "on_each_pair's_order": {"agree": 3, "disagree": 0}, "mean_difference": -0.173, "mean_absolute_difference_as_percent_of_the_mean_size": 8.1, "mean_absolute_difference_in_changes_between_members_as_percent_of_their_mean_size": 8.8}, "RPBE against r²SCAN+rVV10": {"on_each_member's_sign": {"agree": 3, "disagree": 0}, "on_each_pair's_order": {"agree": 3, "disagree": 0}, "mean_difference": -0.193, "mean_absolute_difference_as_percent_of_the_mean_size": 9.0, "mean_absolute_difference_in_changes_between_members_as_percent_of_their_mean_size": 8.8}}}, {"quantity": "the reaction energy, in eV", "methods_and_checks": ["Plane-wave PAW DFT on slabs in the DFT code, with no zero-point terms. A learned potential proposed the structures, r²SCAN+rVV10 converged them, and any other method is a single point on those. This sort of step missed our check against measurements. Against 6 measured barriers to the desorption of H₂ from Si, Ge and diamond, and of HCl and HBr from Ge, with zero-point terms added and the lowest of our mechanisms for each, r²SCAN+rVV10 was off by 0.33 eV on average (15% of their mean size), and too high in 4. On the same structures the error was 0.34 eV (15%) in HSE06-D3(BJ), 0.43 eV (19%) in rev-vdW-DF2, 0.49 eV (21%) in RPBE. Of 8 differences over 0.3 eV between those cases, r²SCAN+rVV10 had the right sign in 8, and was off by 0.63 eV (39%) on average. Most of the references rest on desorption peaks with an assumed prefactor, and are uncertain by about 15%. The largest misses, on diamond, are each for one mechanism. RPBE has no dispersion term, so can put a state that dispersion binds, as it does a large adsorbed molecule, far too high. The methods' agreement is therefore also counted without it."], "members": [{"member": "at two neighbouring top atoms (Ge–H and Ge–H)", "r²SCAN+rVV10": 1.77, "HSE06-D3(BJ)": 1.82, "rev-vdW-DF2": 1.66, "RPBE": 1.49}, {"member": "at two neighbouring top atoms (Si–H and Ge–H)", "r²SCAN+rVV10": 2.04, "HSE06-D3(BJ)": 2.07, "rev-vdW-DF2": 1.97, "RPBE": 1.8}, {"member": "at two neighbouring top atoms (Si–H and Si–H)", "r²SCAN+rVV10": 2.32, "HSE06-D3(BJ)": 2.33, "rev-vdW-DF2": 2.28, "RPBE": 2.11}], "agreement": {"margin": 0.03, "all methods but RPBE": {"on_each_member's_sign": {"agree": 3, "disagree": 0}, "on_each_pair's_order": {"agree": 3, "disagree": 0}}, "all methods": {"on_each_member's_sign": {"agree": 3, "disagree": 0}, "on_each_pair's_order": {"agree": 3, "disagree": 0}}, "HSE06-D3(BJ) against r²SCAN+rVV10": {"on_each_member's_sign": {"agree": 3, "disagree": 0}, "on_each_pair's_order": {"agree": 3, "disagree": 0}, "mean_difference": 0.03, "mean_absolute_difference_as_percent_of_the_mean_size": 1.5, "mean_absolute_difference_in_changes_between_members_as_percent_of_their_mean_size": 7.3}, "rev-vdW-DF2 against r²SCAN+rVV10": {"on_each_member's_sign": {"agree": 3, "disagree": 0}, "on_each_pair's_order": {"agree": 3, "disagree": 0}, "mean_difference": -0.0733, "mean_absolute_difference_as_percent_of_the_mean_size": 3.6, "mean_absolute_difference_in_changes_between_members_as_percent_of_their_mean_size": 12.7}, "RPBE against r²SCAN+rVV10": {"on_each_member's_sign": {"agree": 3, "disagree": 0}, "on_each_pair's_order": {"agree": 3, "disagree": 0}, "mean_difference": -0.243, "mean_absolute_difference_as_percent_of_the_mean_size": 11.9, "mean_absolute_difference_in_changes_between_members_as_percent_of_their_mean_size": 12.7}}}]}